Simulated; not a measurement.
{"formula": "BiSbSe3", "space_group": "Pnma", "property": "infrared spectrum", "method": {"name": "r²SCAN+rVV10, from the harmonic vibrations at Γ and the Born charges, with the response to a field in r²SCAN", "program": "dft", "known_error": "In our tests of r²SCAN on 200 measured infrared and Raman lines of 41 crystals, half of the frequencies were within 1.6% and nine in ten within 7%, soft ones worst, but no intensity was compared with a measurement."}, "notes": ["By symmetry, the optical modes are 10Ag + 5B1g + 10B2g + 5B3g, seen in Raman spectra alone; 9B1u + 4B2u + 9B3u, seen in infrared spectra alone; and 5Au, seen in neither.", "Only a few kinds of bond are examined in naming a mode's motion, so it may also stretch others.", "The lines are at their harmonic, transverse frequencies. Stability away from Γ wasn't calculated. Intensities are areas, averaged over directions and for a mole of the formula as it's written. A relative one has the largest as 100, and is null where symmetry forbids the line. Brackets give the direction of the field that is absorbed. Only the main shares of the kinetic energy are given.", "The remaining notes are on the crystal's structure and ground state.", "The ground state's band edges weren't searched for again with spin–orbit coupling, so its gap with that may be too wide. The ground state's two gaps alone don't show whether spin–orbit coupling has inverted the bands.", "Without spin–orbit coupling, the gap in r²SCAN+rVV10 of a compound of Pb, Bi or Po can be far wider than the real one, as it is in PbTe and Bi₂Te₃.", "With spin–orbit coupling a gap in r²SCAN+rVV10 is usually too narrow, unless the bands are inverted, so it needn't be nearer the real one than the gap without."], "caution": "Some of these results are doubtful; see the notes after them.", "structure": {"cell": {"a": 11.902, "b": 4.065, "c": 11.578}, "sites": [["Bi", "4c", 0.0098, 0.25, 0.1671], ["Sb", "4c", 0.3517, 0.25, 0.9546], ["Se", "4c", 0.0543, 0.25, 0.6293], ["Se", "4c", 0.2105, 0.25, 0.3049], ["Se", "4c", 0.3728, 0.25, 0.5556]], "relaxed_in": "r²SCAN+rVV10", "starting_structure": "a calculated one from the Materials Project"}, "values": {"infrared_active_lines": 22, "strongest_line_cm-1": 78, "its_intensity_km_per_mol": 921, "total_intensity_km_per_mol": 2392, "highest_polar_longitudinal_frequency_cm-1": 222, "lines": [{"frequency_cm-1": 17, "symmetry": "Au", "relative_intensity": null, "raman_active": false, "kinetic_energy": "Se 38%, Bi 34%, Sb 28%"}, {"frequency_cm-1": 24, "symmetry": "B3u (∥ a)", "relative_intensity": 0, "raman_active": false, "kinetic_energy": "Bi 59%, Sb 23%, Se 19%"}, {"frequency_cm-1": 36, "symmetry": "B2g", "relative_intensity": null, "raman_active": true, "kinetic_energy": "Bi 54%, Sb 26%, Se 20%"}, {"frequency_cm-1": 39, "symmetry": "B1g", "relative_intensity": null, "raman_active": true, "kinetic_energy": "Sb 87%"}, {"frequency_cm-1": 39, "symmetry": "Ag", "relative_intensity": null, "raman_active": true, "kinetic_energy": "Bi 77%"}, {"frequency_cm-1": 41, "symmetry": "B3g", "relative_intensity": null, "raman_active": true, "kinetic_energy": "Sb 78%"}, {"frequency_cm-1": 42, "symmetry": "B1u (∥ c)", "relative_intensity": 23, "raman_active": false, "kinetic_energy": "Bi 60%, Se 30%"}, {"frequency_cm-1": 45, "symmetry": "B1u (∥ c)", "relative_intensity": 1, "raman_active": false, "kinetic_energy": "Sb 50%, Se 43%"}, {"frequency_cm-1": 46, "symmetry": "Au", "relative_intensity": null, "raman_active": false, "kinetic_energy": "Sb 43%, Bi 41%, Se 16%"}, {"frequency_cm-1": 47, "symmetry": "B1g", "relative_intensity": null, "raman_active": true, "kinetic_energy": "Bi 84%, Se 15%"}, {"frequency_cm-1": 48, "symmetry": "B2u (∥ b)", "relative_intensity": 5, "raman_active": false, "kinetic_energy": "Sb 51%, Bi 33%, Se 16%"}, {"frequency_cm-1": 48, "symmetry": "B3g", "relative_intensity": null, "raman_active": true, "kinetic_energy": "Bi 78%"}, {"frequency_cm-1": 54, "symmetry": "B3u (∥ a)", "relative_intensity": 0, "raman_active": false, "kinetic_energy": "Se 38%, Sb 36%, Bi 27%"}, {"frequency_cm-1": 56, "symmetry": "Ag", "relative_intensity": null, "raman_active": true, "kinetic_energy": "Sb 41%, Se 30%, Bi 29%"}, {"frequency_cm-1": 58, "symmetry": "B1u (∥ c)", "relative_intensity": 49, "raman_active": false, "kinetic_energy": "Bi 52%, Se 45%"}, {"frequency_cm-1": 58, "symmetry": "B3u (∥ a)", "relative_intensity": 0, "raman_active": false, "kinetic_energy": "Se 55%, Bi 35%"}, {"frequency_cm-1": 71, "symmetry": "B2g", "relative_intensity": null, "raman_active": true, "kinetic_energy": "Se 39%, Sb 34%, Bi 26%"}, {"frequency_cm-1": 75, "symmetry": "Ag", "relative_intensity": null, "raman_active": true, "kinetic_energy": "Sb 49%, Se 41%"}, {"frequency_cm-1": 78, "symmetry": "B2u (∥ b)", "relative_intensity": 100, "raman_active": false, "kinetic_energy": "Se 63%, Sb 21%, Bi 16%", "motion": "stretches Sb–Se"}, {"frequency_cm-1": 82, "symmetry": "B2g", "relative_intensity": null, "raman_active": true, "kinetic_energy": "Sb 53%, Se 43%"}, {"frequency_cm-1": 83, "symmetry": "Au", "relative_intensity": null, "raman_active": false, "kinetic_energy": "Se 67%, Sb 23%", "motion": "stretches Sb–Se"}, {"frequency_cm-1": 88, "symmetry": "B2g", "relative_intensity": null, "raman_active": true, "kinetic_energy": "Bi 64%, Se 28%"}, {"frequency_cm-1": 91, "symmetry": "Ag", "relative_intensity": null, "raman_active": true, "kinetic_energy": "Bi 45%, Se 36%, Sb 20%"}, {"frequency_cm-1": 95, "symmetry": "B1u (∥ c)", "relative_intensity": 23, "raman_active": false, "kinetic_energy": "Se 64%, Sb 31%"}, {"frequency_cm-1": 98, "symmetry": "B3u (∥ a)", "relative_intensity": 0, "raman_active": false, "kinetic_energy": "Se 74%, Sb 23%"}, {"frequency_cm-1": 106, "symmetry": "B1g", "relative_intensity": null, "raman_active": true, "kinetic_energy": "Se 97%", "motion": "stretches Sb–Se"}, {"frequency_cm-1": 109, "symmetry": "B3g", "relative_intensity": null, "raman_active": true, "kinetic_energy": "Se 98%", "motion": "stretches Sb–Se"}, {"frequency_cm-1": 113, "symmetry": "B2g", "relative_intensity": null, "raman_active": true, "kinetic_energy": "Se 82%, Bi 16%"}, {"frequency_cm-1": 113, "symmetry": "Ag", "relative_intensity": null, "raman_active": true, "kinetic_energy": "Se 85%"}, {"frequency_cm-1": 121, "symmetry": "Ag", "relative_intensity": null, "raman_active": true, "kinetic_energy": "Se 92%"}, {"frequency_cm-1": 125, "symmetry": "B2g", "relative_intensity": null, "raman_active": true, "kinetic_energy": "Se 89%"}, {"frequency_cm-1": 127, "symmetry": "Au", "relative_intensity": null, "raman_active": false, "kinetic_energy": "Se 96%", "motion": "stretches Sb–Se"}, {"frequency_cm-1": 127, "symmetry": "B2u (∥ b)", "relative_intensity": 8, "raman_active": false, "kinetic_energy": "Se 96%", "motion": "stretches Sb–Se"}, {"frequency_cm-1": 129, "symmetry": "B3g", "relative_intensity": null, "raman_active": true, "kinetic_energy": "Se 84%", "motion": "stretches Sb–Se"}, {"frequency_cm-1": 131, "symmetry": "B1g", "relative_intensity": null, "raman_active": true, "kinetic_energy": "Se 84%", "motion": "stretches Sb–Se"}, {"frequency_cm-1": 132, "symmetry": "B3u (∥ a)", "relative_intensity": 5, "raman_active": false, "kinetic_energy": "Se 83%", "motion": "stretches Sb–Se"}, {"frequency_cm-1": 133, "symmetry": "B1u (∥ c)", "relative_intensity": 5, "raman_active": false, "kinetic_energy": "Se 88%"}, {"frequency_cm-1": 138, "symmetry": "Au", "relative_intensity": null, "raman_active": false, "kinetic_energy": "Se 83%, Bi 16%"}, {"frequency_cm-1": 140, "symmetry": "B1u (∥ c)", "relative_intensity": 4, "raman_active": false, "kinetic_energy": "Se 92%"}, {"frequency_cm-1": 140, "symmetry": "B2u (∥ b)", "relative_intensity": 7, "raman_active": false, "kinetic_energy": "Se 83%"}, {"frequency_cm-1": 143, "symmetry": "B1g", "relative_intensity": null, "raman_active": true, "kinetic_energy": "Se 89%"}, {"frequency_cm-1": 144, "symmetry": "B3g", "relative_intensity": null, "raman_active": true, "kinetic_energy": "Se 90%"}, {"frequency_cm-1": 144, "symmetry": "B3u (∥ a)", "relative_intensity": 5, "raman_active": false, "kinetic_energy": "Se 94%"}, {"frequency_cm-1": 151, "symmetry": "Ag", "relative_intensity": null, "raman_active": true, "kinetic_energy": "Se 92%"}, {"frequency_cm-1": 160, "symmetry": "B2g", "relative_intensity": null, "raman_active": true, "kinetic_energy": "Se 90%"}, {"frequency_cm-1": 168, "symmetry": "B2g", "relative_intensity": null, "raman_active": true, "kinetic_energy": "Se 81%"}, {"frequency_cm-1": 172, "symmetry": "B3u (∥ a)", "relative_intensity": 11, "raman_active": false, "kinetic_energy": "Se 67%, Sb 23%", "motion": "stretches Sb–Se"}, {"frequency_cm-1": 172, "symmetry": "Ag", "relative_intensity": null, "raman_active": true, "kinetic_energy": "Se 83%, Bi 15%"}, {"frequency_cm-1": 177, "symmetry": "B1u (∥ c)", "relative_intensity": 7, "raman_active": false, "kinetic_energy": "Se 56%, Sb 31%", "motion": "stretches Sb–Se"}, {"frequency_cm-1": 182, "symmetry": "Ag", "relative_intensity": null, "raman_active": true, "kinetic_energy": "Se 67%, Sb 31%", "motion": "stretches Sb–Se"}, {"frequency_cm-1": 185, "symmetry": "B1u (∥ c)", "relative_intensity": 0, "raman_active": false, "kinetic_energy": "Se 80%"}, {"frequency_cm-1": 187, "symmetry": "B3u (∥ a)", "relative_intensity": 0, "raman_active": false, "kinetic_energy": "Se 70%, Sb 16%", "motion": "stretches Sb–Se"}, {"frequency_cm-1": 189, "symmetry": "B2g", "relative_intensity": null, "raman_active": true, "kinetic_energy": "Se 67%, Sb 23%", "motion": "stretches Sb–Se"}, {"frequency_cm-1": 206, "symmetry": "Ag", "relative_intensity": null, "raman_active": true, "kinetic_energy": "Se 63%, Sb 35%", "motion": "stretches Sb–Se"}, {"frequency_cm-1": 209, "symmetry": "B2g", "relative_intensity": null, "raman_active": true, "kinetic_energy": "Se 61%, Sb 38%", "motion": "stretches Sb–Se"}, {"frequency_cm-1": 217, "symmetry": "B1u (∥ c)", "relative_intensity": 1, "raman_active": false, "kinetic_energy": "Se 61%, Sb 35%", "motion": "stretches Sb–Se"}, {"frequency_cm-1": 217, "symmetry": "B3u (∥ a)", "relative_intensity": 5, "raman_active": false, "kinetic_energy": "Se 58%, Sb 41%", "motion": "stretches Sb–Se"}]}, "ground_state": {"method": "r²SCAN+rVV10", "program": "dft", "energy_above_hull_meV_per_atom": 5, "magnetic_order": "none"}, "notes_on_the_results": {"notes": ["The Born charges, as means over directions and each element's atoms, are 5.41 for Bi, 4.44 for Sb and −3.28 for Se. A line's dipole needn't follow from the mean Born charges, since their principal values run from 2.95 to 7.96 for Bi, from 2.30 to 6.80 for Sb and from −4.56 to −1.53 for Se.", "The lowest vibration at Γ, at 17 cm⁻¹, is too near zero to tell whether the crystal would distort.", "Spin–orbit coupling may invert the bands, and these values, which leave it out, could then be far off."]}, "run_times": {"this_property": ["r²SCAN+rVV10 finite-difference Γ-point phonons with their ground state (20 atoms, 40 k-points): 4.1 min on 16 vCPUs (AMD EPYC).", "r²SCAN DFPT permittivity and Born charges with their ground state (20 atoms, 40 k-points, further k-points of its own for the field's response): 8 s on one H100 GPU.", "Together these used 66 vCPU-minutes and 8 s of an H100."]}}